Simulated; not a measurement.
{"subject": "Diffusion of one Sb adatom on bare α-Al₂O₃(0001)", "series": ["Adatoms on bare α-Al₂O₃(0001), in which the adatom changes", "Sb adatoms on bare faces of compounds and semiconductors, in which the substrate changes"], "substrate": "The cell has Al₅₆O₈₄ and one adatom, in 12.58 × 12.58 Å at 120°, and is 22.3 Å high. The slab was cut from the bulk crystal, with 4 Al–O₃–Al layers, of which the lowest is held. Its back is bare. Its lattice constants are r²SCAN+rVV10's. The clean slab was relaxed in each semilocal method, also from one random shake, which found nothing lower by over 0.02 eV.", "method": {"r²SCAN+rVV10": "Plane-wave PAW in the DFT code, with a cutoff of 570 eV (the middle of a smooth one), 2 × 2 k-points centred on Γ, Gaussian smearing of 0.01 eV extrapolated to zero, and a dipole correction. Spin is collinear, with a free moment. Each site and saddle is converged to 0.03 eV/Å on DFT's own forces, and each saddle's DFT curvature along its path is negative or nearly zero, unless a doubt says otherwise. Forces had an SCF tolerance of 1e-6 eV an atom, which is looser than the default. Each energy had the default, and the program's search for lower electronic states.", "rev-vdW-DF2": "Converged in the same way in the same cell, with a cutoff of 510 eV. Its points began at r²SCAN+rVV10's, and it had no search of its own for other sites or paths.", "PBEsol": "Converged in the same way in the same cell, with a cutoff of 510 eV. Its points began at r²SCAN+rVV10's, and it had no search of its own for other sites or paths.", "HSE06+D3(BJ)": "Single points on r²SCAN+rVV10's structures, at 510 eV, with the search for lower electronic states. D3 has its published weights, under which its coefficients can jump along a path, so the barriers are HSE06's without it. Only each route's highest saddle was repeated.", "search": "The learned potential PET-MAD-S v1.6.0 and then PET-OMat-S v1.0.0, corrected to this case's 56 r²SCAN+rVV10 points, proposed the structures. From 11 unlike places it found 2 sites and traced 5 paths between sites. Exchange with the surface's atoms isn't covered. Every energy here is DFT's, but which sites a saddle joins, and the stability of each point in other directions, rest on that corrected potential. One more round let routes stop at minima beneath the surface that lie above the lowest site, and gave no clearly lower route on the corrected potential.", "left_out": "The energies have no zero-point or thermal part, and no spin–orbit coupling. The cell is neutral, and the surface has no defects but those named."}, "known_errors": ["Against 87 measured barriers on flat faces, mostly of metals, r²SCAN+rVV10's median error is 26% (0.08 eV), more often too high than too low, which misses our mark of 20%. Between cases that share an adatom or a substrate and differ by over 0.1 eV, it has the right order in 169 of 186 pairs, with a mean error of 47% of the mean difference. The measurements have errors too, and those of different laboratories sometimes differ severalfold. Only 9 of them aren't on metals (Ge(001), Si(001), TiO2(110), graphene), and there the median error is 31% (0.09 eV), or 26% in PBEsol.", "Against 26 measured adsorption energies of metal atoms, nearly all on metals, r²SCAN+rVV10's median error is 26% (0.53 eV; always guessing the measured median gives 15%), and it binds too strongly in 21. That misses our mark of 10%.", "A harder search from other starts, begun on another potential, was made for 19 random cases of this sort (4 slower ones, on the less symmetric faces above all, had not ended, and may do worse). It changed 1 of 18 barriers by over 0.03 eV (+0.12 eV), and 3 more had a value in only one of the searches. Rearranged structures are only met by chance, and it met one over 0.1 eV below the usual search's lowest in 4 of those cases. In one its lowest site was 0.1 eV (3%) lower.", "Thicker or wider slabs of this sort weren't tried with an adatom."], "meanings": "An adsorption energy is from the clean slab and the free atom, and is negative where the atom binds. A barrier for hopping is the highest saddle on the lowest route that was found from the adatom's lowest site to a copy of it, less that site's energy. A structure counts as rearranged, and not as a site, if an atom of the slab has left its place, or if the adatom lies over 2 Å below where it would touch the slab from above (by covalent radii).", "energies_eV": {"barrier for hopping, in the easiest direction": {"r²SCAN+rVV10": 0.583, "rev-vdW-DF2": 0.499, "PBEsol": 0.521, "HSE06": 0.571}, "adsorption energy": {"r²SCAN+rVV10": -1.1, "rev-vdW-DF2": -1.233, "PBEsol": -1.167, "HSE06+D3(BJ)": -1.185}}, "agreement_between_methods": ["The barrier for hopping spans 0.084 eV among these 4 methods, or 15% of their mean size.", "The adsorption energy spans 0.133 eV among these 4 methods, or 11% of their mean size.", "They agree on the sign of each energy that more than one of them gives."], "rates_per_second": {"about": "At 25, 100, 250 and 400 °C, for crossing one copy of that saddle from the site that its barrier counts from, by transition-state theory with no tunnelling or recrossing. Every method takes r²SCAN+rVV10's prefactors, which treat the adatom alone, on a held slab, as a quantum harmonic oscillator. The prefactors haven't been checked against measurements, and an error of 0.1 eV in a barrier changes a rate 49-fold at 25 °C and 5.6-fold at 400 °C.", "hopping, in the easiest direction": {"prefactor": "1.8e12, 1.8e12, 1.8e12, 1.8e12 (from vibrations of 1.4, 2.5 and 5.0 THz at the site, and 2.4 and 4.0 THz across the saddle)", "r²SCAN+rVV10": "2.5e2, 2.4e4, 4.4e6, 7.8e7", "rev-vdW-DF2": "6.7e3, 3.3e5, 2.8e7, 3.3e8", "PBEsol": "2.8e3, 1.7e5, 1.7e7, 2.3e8", "HSE06": "4.1e2, 3.5e4, 5.7e6, 9.6e7", "fastest_over_slowest": "26, 14, 6.4, 4.3"}}, "routes_in_r²SCAN+rVV10": {"barrier for hopping, in the easiest direction": "Routes of this height span the whole plane. On the corrected potential one of them has 4 moves, of 2.5, 0.4, 1.8 and 0.4 Å, and advances by (4.5, -1.6) Å."}, "sites_and_saddles_in_r²SCAN+rVV10": {"lowest site": {"nearest_neighbours_A": "1 O at 2.16, 1 Al at 2.64", "height_over_the_clean_slab's_outermost_atom_A": 2.01, "most_displaced_atom_of_the_slab": "Al, by 0.42 Å", "adatom's_Bader_charge_e": 0.0, "adatom's_Hirshfeld_moment_muB": 0.86, "cell's_moment_muB": 1.0, "highest_filled_and_lowest_empty_level_at_the_sampled_k_points_from_the_vacuum_eV": {"r²SCAN+rVV10": [-5.03, -3.15], "HSE06+D3(BJ)": [-5.29, -2.91]}, "atoms_around_the_adatom_A": "Sb 0.00 0.00 0.00; O -0.28 0.27 -2.12; Al -1.91 0.88 -1.60; O 1.36 -1.76 -2.19; O -1.19 -2.15 -2.16; Al 2.66 -0.71 -1.88; O 2.37 0.93 -2.17; Al 0.87 1.38 -3.06; Al -0.03 -1.25 -3.38; O 0.47 2.87 -2.15; O -3.11 -0.20 -2.17; O -2.11 2.48 -2.16"}, "saddle of the hop": {"energy_over_the_lowest_site_eV": 0.583, "nearest_neighbours_A": "1 O at 2.51, 1 O at 2.53, 1 Al at 2.64", "height_over_the_clean_slab's_outermost_atom_A": 2.05, "most_displaced_atom_of_the_slab": "Al, by 0.40 Å", "adatom's_Bader_charge_e": -0.02, "adatom's_Hirshfeld_moment_muB": 0.81, "cell's_moment_muB": 1.0, "highest_filled_and_lowest_empty_level_at_the_sampled_k_points_from_the_vacuum_eV": {"r²SCAN+rVV10": [-4.67, -3.1], "HSE06+D3(BJ)": [-4.92, -2.77]}, "adatom's_rough_share_of_the_motion_along_the_path": 0.71, "atoms_around_the_adatom_A": "Sb 0.00 0.00 0.00; O -0.39 -1.13 -2.21; O 0.36 1.37 -2.09; Al -1.98 -0.57 -1.66; O 2.26 -0.51 -2.22; Al 0.76 -0.09 -3.14; O -2.23 1.03 -2.27; Al 1.65 2.50 -1.99; Al 2.56 -2.16 -2.01; Al -1.08 1.97 -3.36; O 1.25 -3.21 -2.19"}, "other site 1": {"energy_over_the_lowest_site_eV": 0.211, "nearest_neighbours_A": "1 O at 2.19, 1 Al at 2.76", "height_over_the_clean_slab's_outermost_atom_A": 2.01, "most_displaced_atom_of_the_slab": "Al, by 0.55 Å", "adatom's_Bader_charge_e": 0.05, "adatom's_Hirshfeld_moment_muB": 0.87, "cell's_moment_muB": 1.0, "highest_filled_and_lowest_empty_level_at_the_sampled_k_points_from_the_vacuum_eV": {"r²SCAN+rVV10": [-4.77, -2.9]}, "atoms_around_the_adatom_A": "Sb 0.00 0.00 0.00; O 0.67 0.33 -2.06; Al -1.56 -1.64 -1.58; O -1.88 -0.07 -2.27; O -0.08 -2.29 -2.24; O -0.94 2.37 -2.17; Al 1.06 -1.22 -3.03; Al 1.99 1.41 -2.56; Al -0.78 0.88 -3.36; O 2.59 -1.60 -2.15; O 1.72 3.07 -2.18"}}, "clean_surface": {"band_edges_on_a_Γ_centred_3x3_mesh_from_the_vacuum_eV": {"r²SCAN+rVV10": [-6.64, -1.28], "HSE06+D3(BJ)": [-7.36, -1.19]}, "the_same_at_the_k_points_of_the_adatom's_runs,_which_can_miss_the_edges": {"r²SCAN+rVV10": [-6.65, -1.28], "HSE06+D3(BJ)": [-7.36, -1.19]}}, "free_atom": {"moment_muB": {"r²SCAN+rVV10": 3.0, "rev-vdW-DF2": 3.0, "PBEsol": 3.0, "HSE06+D3(BJ)": 3.0}}, "run_times": ["r²SCAN+rVV10 relaxation of a clean slab (140 atoms): 122 s on 16 vCPUs (AMD EPYC).", "search for sites and paths on the learned potential PET-MAD-S v1.6.0 (141 atoms): 769 s on 16 vCPUs (Intel Xeon).", "r²SCAN+rVV10 single points that steer the search in the DFT code, 20 runs (141 atoms): 156 to 599 s each on 16 vCPUs (AMD EPYC, AMD EPYC 9755, Intel Xeon, Intel Xeon 6975P-C).", "search for sites and paths on the learned potential PET-OMat-S v1.0.0, corrected to the DFT points so far, 4 runs (141 atoms): 297 to 12,442 s each on 16 vCPUs (AMD EPYC).", "r²SCAN+rVV10 points that settle a minimum, and its search for lower states, in the DFT code, 2 runs (141 atoms): 452 to 1,702 s each on 16 vCPUs (AMD EPYC, Intel Xeon).", "r²SCAN+rVV10 points that settle a saddle, and its search for lower states, in the DFT code (141 atoms): 3,851 s on 16 vCPUs (Intel Xeon).", "r²SCAN+rVV10 single point of a clean slab, with the search for lower states, in the DFT code (140 atoms): 86 s on 16 vCPUs (AMD EPYC).", "r²SCAN+rVV10 states of a free atom in the DFT code (1 atoms): 58 s on 8 vCPUs (AMD EPYC).", "r²SCAN+rVV10 single point of a clean slab, for its band edges, in the DFT code (140 atoms): 7 s on one H200.", "r²SCAN+rVV10 single points for the adatom's vibrations in the DFT code, 2 runs (141 atoms): 860 to 926 s each on 16 vCPUs (Intel Xeon).", "rev-vdW-DF2 relaxation of a clean slab, 2 runs (140 atoms): 38 to 156 s each on 16 vCPUs (AMD EPYC).", "rev-vdW-DF2 single point of a clean slab, with the search for lower states, in the DFT code (140 atoms): 111 s on 16 vCPUs (AMD EPYC).", "rev-vdW-DF2 states of a free atom in the DFT code (1 atoms): 109 s on 8 vCPUs (Intel Xeon).", "rev-vdW-DF2 points that settle a minimum, and its search for lower states, in the DFT code, 2 runs (141 atoms): 244 to 476 s each on 16 vCPUs (AMD EPYC, Intel Xeon).", "rev-vdW-DF2 points that settle a saddle, and its search for lower states, in the DFT code (141 atoms): 300 s on 16 vCPUs (AMD EPYC).", "PBEsol relaxation of a clean slab, 2 runs (140 atoms): 20 to 128 s each on 16 vCPUs (AMD EPYC).", "PBEsol single point of a clean slab, with the search for lower states, in the DFT code (140 atoms): 84 s on 16 vCPUs (AMD EPYC).", "PBEsol states of a free atom in the DFT code (1 atoms): 46 s on 8 vCPUs (Intel Xeon).", "PBEsol points that settle a minimum, and its search for lower states, in the DFT code, 2 runs (141 atoms): 737 to 1,330 s each on 16 vCPUs (Intel Xeon).", "PBEsol points that settle a saddle, and its search for lower states, in the DFT code (141 atoms): 323 s on 16 vCPUs (AMD EPYC).", "HSE06+D3(BJ) single point of a clean slab, with the search for lower states, in the DFT code (140 atoms): 36 s on one H200.", "HSE06+D3(BJ) states of a free atom in the DFT code (1 atoms): 38 s on 8 vCPUs (Intel Xeon).", "HSE06+D3(BJ) single point of a clean slab, for its band edges, in the DFT code (140 atoms): 9 s on one H200.", "HSE06+D3(BJ) single points, with the search for lower states, in the DFT code (141 atoms): 69 s on one H100."]}